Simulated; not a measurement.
{"formula": "Ba2BiIrO6", "space_group": "Fm-3m", "property": "electronic permittivity and Born charges", "method": {"name": "HSE06 perturbation theory, with the ions held, on the structure from r²SCAN", "program": "dft", "known_error": "In our tests of HSE06 on 15 magnetic insulators, beside four in which it gave no value or didn't finish, the electronic permittivity was typically 6% from the measured one, and no crystal's mean error was much over 10%, except in two compounds of Eu, whose values were 20 and 51% too high, but no tested crystal had a moment on a 4d or 5d metal."}, "notes": ["HSE06, or a U, can also open a gap in a crystal that is really a metal, and an insulator's response then doesn't apply to it.", "The remaining notes are on the crystal's structure and ground state.", "Without a U, r²SCAN can turn an insulating oxide or halide with moments into a metal.", "The magnetic orders were compared without spin–orbit coupling, which is strong on Ir, and can change which is lowest.", "r²SCAN can give a metal moments that are too large, or that the real one lacks, and can choose the wrong order."], "caution": "Some of these results are doubtful; see the notes after them.", "structure": {"cell": {"a": 8.498}, "sites": [["Ba", "8c", 0.25, 0.25, 0.25], ["Bi", "4a", 0, 0, 0], ["Ir", "4b", 0.5, 0.5, 0.5], ["O", "24e", 0.2683, 0, 0]], "relaxed_in": "r²SCAN", "starting_structure": "a calculated one from the Materials Project"}, "values": {"electronic_permittivity": null, "refractive_index": null, "principal_refractive_indices": null, "birefringence": null, "reflectance_below_the_gap": null, "electronic_polarisability_Å3_per_formula_unit": null, "electronic_permittivity_tensor": null, "born_charges_e": null}, "ground_state": {"method": "r²SCAN", "program": "dft", "energy_above_hull_meV_per_atom": 26, "magnetic_order": "ferromagnetic"}, "notes_on_the_results": {"notes": ["No permittivity is given. In HSE06 this magnet came out with no gap, or almost none. Its states weren't searched in that functional, so that needn't be the lowest.", "The crystal has no gap in r²SCAN, and a separate run found one of 1.13 eV in HSE06. That gap is from a start with the d or f orbitals filled another way, which ends 30 meV per atom below the usual start, with no atom moved. Spin–orbit coupling, which is left out, may narrow or close this gap. In our tests on 266 insulators with bismuth, it took 0.45 eV off the gap in the median, and up to 1.7. A run from such a start needn't keep the magnetic order.", "The remaining notes are on the crystal's structure and ground state.", "Another structure of this formula, one from the Materials Project in space group P-1, lies 5 meV per atom below the crystal.", "The Ir ions lie on a symmetry axis and, by a rough count from the net moment, may have their d level partly filled. Uniform strains that split it led to no clearly lower state, but no run started from a Jahn–Teller distortion that alternates from ion to ion. So r²SCAN could have missed a gap that needs such a distortion, or an order of the orbitals or charges."]}, "run_times": {"this_property": ["HSE06 single point (10 atoms, 4×4×4 k-mesh, spin-polarised): 40 s on 16 vCPUs (AMD EPYC)."]}}